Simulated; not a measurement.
{"formula": "Ba2PtGa", "space_group": "P2_1/m", "property": "plasma frequency and Fermi velocity", "method": {"name": "r²SCAN", "program": "The DFT code and BoltzTraP2 26.3.1", "known_error": "In our tests on 28 metals, its plasma frequencies missed the measured ones by 13% in the median and were mostly too high, most of all in the magnets Fe and FeSn, at 1.7 and 2.6 times the measured."}, "notes": ["BoltzTraP2 interpolated the bands from 588 irreducible k-points. The sums over the Fermi surface are at 300 K, without spin–orbit coupling. The plasma frequency is Drude's, unscreened. All electrons are taken to have one mean free path λ, which isn't calculated. Correlations that make electrons heavier are left out."], "caution": "The crystal's structure or ground state is in some doubt; see the notes after the results.", "structure": {"cell": {"a": 6.227, "b": 4.59, "c": 9.363, "beta": 102.93}, "sites": [["Ba", "2e", 0.2171, 0.25, 0.4388], ["Ba", "2e", 0.7242, 0.25, 0.9184], ["Pt", "2e", 0.179, 0.25, 0.7803], ["Ga", "2e", 0.6842, 0.25, 0.2698]], "relaxed_in": "r²SCAN", "starting_structure": "a calculated one from the Alexandria database"}, "values": {"plasma_frequency_eV": 2.98, "rms_fermi_velocity_1e5_m_per_s": 3.62, "resistivity_times_mean_free_path_1e-16_ohm_m2": 22.2, "lowest_plasma_frequency_eV": 1.85, "highest_plasma_frequency_eV": 4.31, "resistivity_times_mean_free_path_along_best_axis_1e-16_ohm_m2": 12.4, "resistivity_times_mean_free_path_along_worst_axis_1e-16_ohm_m2": 38.6}, "ground_state": {"method": "r²SCAN", "program": "dft", "energy_above_hull_meV_per_atom": 50, "magnetic_order": "none"}, "notes_on_the_results": {"notes": ["The plasma frequency is 4.31 eV along b, 2.14 at 18° from a and 1.85 at 18° from the normal to the ab plane, with a root mean square of 2.98. On their own k-mesh, these sums have 0.84 states per eV and atom at the Fermi level.", "The resistivity times λ is 12.4 × 10⁻¹⁶ Ω m² along b, 34.9 at 19° from a and 38.6 at 19° from the normal to the ab plane, with a harmonic mean of 22.2.", "The remaining notes are on the crystal's structure and ground state.", "Another structure of this formula, one from Alexandria in space group R3m, lies 25 meV per atom below the crystal."]}, "run_times": {"this_property": ["r²SCAN single point with band energies, 5 runs (8 atoms, 200 k-points): from 11 s (bands at 87 k-points) to 19 s (bands at 588 k-points) on 16 vCPUs (AMD EPYC), summing to 74 s.", "BoltzTraP2, band interpolation and Boltzmann transport, 3 runs (8 atoms, 6 bands): from 2 s (87 irreducible k-points) to 4 s (588 irreducible k-points) on 4 vCPUs (AMD EPYC), summing to 9 s.", "Together these used 20 vCPU-minutes."]}}